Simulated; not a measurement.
{"formula": "Rb4CaNp3O12", "space_group": "Im-3m", "property": "magnetic ground state among collinear orders", "method": {"name": "r²SCAN+U (U = 1 eV on Np)", "program": "dft", "known_error": "Our tests don't give its error for the magnetic order of a compound of Np or Pu, and it can choose the wrong order, or give one to a crystal that really has none."}, "notes": ["The moments are spins alone, and a site's is that within a sphere whose radius is about 0.4 of its atom's shortest bond.", "A label such as O2 counts that element's sites, in the structure's order.", "The values with spin–orbit coupling rest on a further run, with no atom moved and the spins started along c. All the others leave it out. A small change in an actinide's spin doesn't show that the coupling matters little.", "The moments on neptunium are the spins alone, without the orbital moment, which opposes the spin and is usually as large or larger. The real moments on neptunium, and their order, may be quite different, or they may vanish.", "With spin–orbit coupling a gap in r²SCAN+U is usually too narrow, so it needn't be nearer the real one than the gap without."], "caution": "Some of these results are doubtful; see the notes after them.", "structure": {"cell": {"a": 8.621}, "sites": [["Rb", "8c", 0.25, 0.25, 0.25], ["Ca", "2a", 0, 0, 0], ["Np", "6b", 0, 0.5, 0.5], ["O", "12d", 0.25, 0, 0.5], ["O", "12e", 0.2763, 0, 0]], "relaxed_in": "r²SCAN+U (U = 1 eV on Np)", "starting_structure": "a calculated one from the Alexandria database"}, "values": {"magnetic_order": "antiferromagnetic", "kind_of_order_is_decided_in_this_method": true, "net_moment_μB_per_formula_unit": 0.0, "site_moments_μB": {"Np": [0.99, -0.99], "O2": [0.05, -0.05]}, "with_spin_orbit": {"sizes_of_spin_moments_μB": {"Np": 0.92}}, "without_it_on_the_same_k_points": {"sizes_of_spin_moments_μB": {"Np": 0.99}}, "list_of_orders": [{"order": "the ground state's order (spins opposed in all of the Np–Np pairs at 4.31 Å)", "energy_meV_per_magnetic_atom": -15.8}, {"order": "spins opposed in 2/3 of the Np–Np pairs at 4.31 Å", "energy_meV_per_magnetic_atom": -10.7}, {"order": "spins opposed in 1/3 of the Np–Np pairs at 4.31 Å", "energy_meV_per_magnetic_atom": -5.1}, {"order": "parallel spins", "energy_meV_per_magnetic_atom": 0}]}, "ground_state": {"method": "r²SCAN+U", "program": "dft", "energy_above_hull_meV_per_atom": 0}, "notes_on_the_results": {"notes": ["By their coarse meshes of k-points, the list's energies can be several meV off.", "Spins are opposed in all of the Np–Np pairs at 4.31 Å and in none at 6.10 Å. The spins form alternating (111) layers, 2.5 Å apart. The pairs that O bridges at over 140° are Np–O–Np at 4.31 Å (180°), all opposed.", "This is the lowest state found from five collinear starts. The list's distances and energies, per Np, are from rougher runs with fewer k-points, on the structure relaxed from parallel spins. With the full k-points, and relaxed only where that promised a gain, this state lies 16.1 meV per Np below parallel spins. Relaxing this order promised next to no gain, so its structure is the one to which the parallel start relaxed. The list leaves out the state without moments, which lies at +905.", "The electrons with a U may settle in several states, and this is the lowest that a search found in this cell.", "The ground state's band edges weren't searched for again with spin–orbit coupling, so its gap with that may be too wide."]}}